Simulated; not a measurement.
{"formula": "MgSn2Br6", "space_group": "C2/m", "property": "refractive index and optical absorption", "method": {"name": "r²SCAN+rVV10 by independent particles, moved to HSE06's gap, without excitons, local fields, phonons or spin–orbit coupling", "program": "dft", "known_error": "In our tests on 54 crystals with direct gaps over 1.2 eV, it missed the refractive index measured below the gap by 3% on average, while Abbe numbers were about a quarter too high, and absorption near the edge was often only half the measured."}, "notes": ["Local fields would lower the index and the absorption most for light polarised perpendicular to its chains.", "The onsets share the error of HSE06's gap. In our tests on 31 oxides and halides of Zn, Cd, Ga, In, Ge, Sn or Sb, HSE06's gap was nearly always narrower than the measured one, by 0.55 eV on average.", "If this is a halide perovskite, its gap with the coupling is far too narrow: in our tests by 0.5 eV with germanium, and in static cubic cells by 1.1 to 2.1 with tin and 1.5 with lead.", "Coordinates of k are in the reciprocal axes of the conventional cell.", "The remaining notes are on the crystal's structure and ground state.", "The gap of a halide in r²SCAN+rVV10 is typically 25 to 35% too narrow, by our tests."], "caution": "Some of these results are doubtful; see the notes after them.", "structure": {"cell": {"a": 14.892, "b": 4.075, "c": 8.73, "beta": 88.87}, "sites": [["Mg", "2a", 0, 0, 0], ["Sn", "4i", 0.3816, 0, 0.6287], ["Br", "4i", -0.0347, 0, 0.2946], ["Br", "4i", 0.2472, 0, 0.3173], ["Br", "4i", 0.3807, 0, 0.9536]], "relaxed_in": "r²SCAN+rVV10", "starting_structure": "a calculated one from the Alexandria database"}, "values": {"refractive_index_at_long_wavelengths": 2.23, "electronic_permittivity": 4.96, "refractive_index_at_589_nm": 2.34, "refractive_index_at_589_nm_by_polarisation": {"at 21° from c": 2.28, "along b": 2.37, "at 20° from a": 2.38}, "birefringence_at_long_wavelengths": 0.085, "birefringence_at_589_nm": 0.104, "abbe_number": 14, "onset_of_direct_absorption_at_1_per_μm_eV": 3.4, "onset_above_band_gap_eV": 0.13, "onset_of_direct_absorption_at_10_per_μm_eV": 4.01, "direct_absorption_at_589_nm_per_μm": 0, "efficiency_of_an_ideal_solar_cell_0.5_μm_thick_by_direct_absorption_percent": 1.6}, "ground_state": {"method": "r²SCAN+rVV10", "program": "dft", "energy_above_hull_meV_per_atom": 16, "magnetic_order": "none"}, "notes_on_the_results": {"notes": ["Every transition is moved up by 0.44 eV, which makes the least direct gap 3.37 eV, as in HSE06. The band gap in HSE06 is 3.27 eV, and without phonons nothing is absorbed between the two.", "The transition across r²SCAN+rVV10's least direct gap, at the zone-boundary point k = (1, 0, 0.5), is allowed: its Kane energy 2|p|²/m is 1.62 eV, as a mean over polarisations. That is summed over the 2 transitions within about 0.03 eV of the lowest.", "Some polarisation reaches 1 per μm at 3.37 eV, and at 3.82 eV all of them do, a spread of 0.45 eV. The first polarisation lies at 24° from a and the last along b, 90° apart.", "Up to 10 eV, the mean ε₂, smoothed by 0.1 eV, has a peak of 11 at 5.4 eV.", "Spin–orbit coupling, which is left out, narrows the least direct gap by 0.08 eV, and may move the onsets by as much.", "The remaining notes are on the crystal's structure and ground state.", "The crystal's relaxation moved far from the starting structure."]}, "run_times": {"this_property": ["HSE06 single point with band energies (9 atoms, 48 k-points, bands at 2 k-points): 15 s on 16 vCPUs (AMD EPYC).", "r²SCAN+rVV10 single point with independent-particle optics (9 atoms, 80 k-points, 87 bands, k·p interpolation between the k-points): 45 s on 4 vCPUs (Intel Xeon).", "r²SCAN+rVV10 single point with independent-particle optics (9 atoms, 80 k-points, 1 k-point for the optics, 21 empty bands): 25 s on 4 vCPUs (AMD EPYC).", "Together these used 8.7 vCPU-minutes."]}}